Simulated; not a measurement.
{"formula": "LaY4Te5", "space_group": "Immm", "property": "electric field gradients and quadrupole couplings", "method": {"name": "r²SCAN+rVV10", "program": "dft", "known_error": "In our tests on 74 crystals, 83 quadrupole couplings of various elements lay typically 10% from the measured ones, and within 25% four times in five, though small ones can be far off."}, "notes": ["The gradients are for atoms at rest. Vzz is the tensor's principal value of largest size. A coupling is the size of eQVzz/h, for the isotope's tabulated quadrupole moment Q (Stone, IAEA, INDC(NDS)-0833, 2021). A site's number counts its element's sites in the structure's order.", "Spin–orbit coupling is left out, which can move the gradients at and beside Te. In our tests it moved some heavy elements' by next to nothing, and Bi's in Bi₂Se₃ by over half."], "caution": "Some of these results are doubtful; see the notes after them.", "values": {"sites": {"La": {"Vzz_1e21_V_per_m2": -5.01, "asymmetry": 0.11, "Vzz_axis": "along b (towards a neighbouring Te)", "isotope": "139La", "quadrupole_coupling_size_MHz": 24.9, "highest_NQR_line_MHz": 5.34}, "Y1": {"Vzz_1e21_V_per_m2": 1.64, "asymmetry": 0.03}, "Y2": {"Vzz_1e21_V_per_m2": -0.19, "asymmetry": 0.61}, "Te1": {"Vzz_1e21_V_per_m2": -8.67, "asymmetry": 0.06}, "Te2": {"Vzz_1e21_V_per_m2": 4.01, "asymmetry": 0.34}, "Te3": {"Vzz_1e21_V_per_m2": 1.06, "asymmetry": 0.08}}}, "structure": {"cell": {"a": 4.354, "b": 6.214, "c": 22.087}, "sites": [["La", "2a", 0, 0, 0], ["Y", "4i", 0, 0, 0.2037], ["Y", "4i", 0, 0, 0.402], ["Te", "2d", 0.5, 0, 0.5], ["Te", "4j", 0.5, 0, 0.1069], ["Te", "4j", 0.5, 0, 0.3023]], "relaxed_in": "r²SCAN+rVV10", "starting_structure": "a calculated one from the Alexandria database"}, "ground_state": {"method": "r²SCAN+rVV10", "program": "dft", "energy_above_hull_meV_per_atom": 35, "magnetic_order": "none"}, "notes_on_the_results": {"notes": ["At Y1, Y2, Te1, Te2 and Te3, a coarser mesh of k-points may change the gradient by up to a quarter, or by 0.04 × 10²¹ V/m² where it is small."]}, "run_times": {"this_property": ["r²SCAN+rVV10 single point with electric field gradients, 2 runs (10 atoms): 20 s (640 k-points) and 27 s (1,620 k-points) on 16 vCPUs (AMD EPYC)."]}}